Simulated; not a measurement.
{"formula": "TlCuMnTe2Se", "space_group": "P2_1/m", "property": "orbital make-up of the electronic states", "method": {"name": "r²SCAN+rVV10, with Löwdin's projections of the states", "program": "our DFT code", "known_error": "In our tests on 61 crystals, our DFT code and VASP agreed within 0.05 eV on a centre and 1 point on a share nine times in ten, but another choice of orbitals often changes a share by 10 to 60% of itself, and typically moves a centre by 0.1 eV, or by 0.3 for an early metal's d and 0.7 for a metal's p."}, "notes": ["Our DFT code projects the states on free atoms' orbitals, made orthogonal by Löwdin's method, and our own script averages over energy, so counts and shares are approximate.", "A shell's centre is the mean energy of the middle 80% of its filled states, over all its element's atoms, and its marks are the means around their 10% and 90% points. Its count includes its share of the bonds, so a formally empty shell has one too.", "Energies are from the Fermi level, and states are counted down to −12 eV, or −17 for Tl 6s, Tl 6p, Te 5s, Te 5p and Se 4p. A shell may have gaps between its marks, so its centre is a mean and needn't be a level. Weight in a distant band can pull a mark far out, and the centre too.", "Densities of states are of both spins, and are converged to about 5%, except beside narrow peaks and in dips. Those at the Fermi level are averaged over about 0.1 eV, so beside a steep edge they take in its tail.", "The rest of the states lies in shells that aren't named, such as most elements' outer s, or in no orbital, as between the atoms. Most metals' empty p shells aren't projected on, so their neighbours' counts and shares take in part of that weight.", "These states are calculated without spin–orbit coupling, which would split Se 4p, Te 5p and Tl 6p.", "The remaining notes are on the crystal's structure and ground state.", "Without a U, r²SCAN+rVV10 can turn an insulating sulfide or selenide with moments into a metal, as r²SCAN did GaV₄S₈ in our tests, though most such metals had no gap in HSE06 either.", "r²SCAN+rVV10 can give a metal moments that are too large, or that the real one lacks, and can choose the wrong order."], "structure": {"cell": {"a": 8.351, "b": 3.913, "c": 9.755, "beta": 110.05}, "sites": [["Tl", "2e", 0.2471, 0.25, 0.2393], ["Cu", "2e", 0.4305, 0.25, 0.9132], ["Mn", "2e", 0.8306, 0.25, 0.3564], ["Te", "2e", 0.3984, 0.25, 0.6373], ["Te", "2e", 0.758, 0.25, 0.0569], ["Se", "2e", 0.9626, 0.25, 0.6312]], "relaxed_in": "r²SCAN+rVV10", "starting_structure": "a calculated one from the Open Quantum Materials Database"}, "values": {"filled_shells": {"Tl 6s": {"electrons_per_atom": 1.9, "centre_eV": -5.08, "lower_mark_eV": -6.6, "upper_mark_eV": -1.7}, "Tl 6p": {"electrons_per_atom": 1.1, "centre_eV": null, "lower_mark_eV": null, "upper_mark_eV": -0.8}, "Cu 3d": {"electrons_per_atom": 9.8, "centre_eV": -2.69, "lower_mark_eV": -3.8, "upper_mark_eV": -1.3}, "Mn 3d": {"electrons_per_atom": 5.4, "centre_eV": -3.4, "lower_mark_eV": -4.6, "upper_mark_eV": -1.6}, "Te 5s": {"electrons_per_atom": 1.8, "centre_eV": -11.33, "lower_mark_eV": -12.0, "upper_mark_eV": -7.5}, "Te 5p": {"electrons_per_atom": 4.5, "centre_eV": -2.77, "lower_mark_eV": -5.3, "upper_mark_eV": -0.6}, "Se 4p": {"electrons_per_atom": 4.6, "centre_eV": -3.16, "lower_mark_eV": -5.5, "upper_mark_eV": -0.9}}, "states_at_the_fermi_level_per_eV_per_atom": 0.37, "mean_states_per_eV_per_atom_in_ranges_from_the_fermi_level": {"−1.5 to 0 eV": 0.62, "−0.3 to 0 eV": 0.43, "0 to 0.3 eV": 0.34, "0 to 1.5 eV": 0.29}, "shares_at_the_fermi_level_percent": {"Te 5p": 46, "Se 4p": 19, "Mn 3d": 12, "Cu 3d": 9, "Tl 6p": 5, "Tl 6s": 3, "Te 5s": 1, "the rest": 4}, "states_at_the_fermi_level_per_eV_per_atom_of_its_element": {"Tl 6s": 0.077, "Tl 6p": 0.12, "Cu 3d": 0.21, "Mn 3d": 0.26, "Te 5s": 0.011, "Te 5p": 0.51, "Se 4p": 0.43}}, "ground_state": {"method": "r²SCAN+rVV10", "program": "our DFT code", "energy_above_hull_meV_per_atom": 44, "magnetic_order": "ferromagnetic"}, "notes_on_the_results": {"notes": ["Part of Tl 6p lies far down, among the s bands, which pull its lower mark down to −12.3 eV, and can pull its centre too, which comes out at −4.85 eV, so neither is given as a value.", "Within 1.5 eV of the Fermi level the density of states, per eV and atom and averaged over about 0.1 eV, is highest (0.90) at −0.95 eV. Within 1.5 eV of the Fermi level it is lowest (0.079) at +1.15 eV."]}, "run_times": {"this_property": ["Our DFT code, r²SCAN+rVV10 single point with density of states (12 atoms, 180 k-points, 1,071-point k-mesh for the density of states, spin-polarised): 2.9 min on 16 vCPUs (Intel Xeon)."]}}